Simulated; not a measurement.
{"material": "amorphous SiO₂/largely crystalline HfO₂ with an oxide layer of 50% Tm and 50% Y", "family": "dipole layers between amorphous silica and largely crystalline hafnia", "design": {"dopant": "Y", "codopant": "Tm", "share": 50}, "added_cations_1e14_per_cm2": {"Tm": 3.63, "Y": 3.63}, "method": "Learned potentials made this structure. NEP89 quenched the two films, and PET-MAD relaxed them, and then, with every mass set to 25 u, melted the middle of the stack at 5000 K, held it at 3200 K for 4.5 ps, cooled it to 1400 K in 9 ps and then to 100 K, and relaxed it. r²SCAN in our DFT code at 500 eV (PAW, Γ point, dipole correction) then relaxed it for up to 12 steps, towards 0.12 eV/Å. Atoms tagged 0 stayed where the potentials put them, and those tagged 2 moved as one body. The undoped stacks' and crystalline oxides' values were calculated beforehand in our DFT code, with the same PAW files. A threshold shift is the vacuum step of a blank, which is the same stack with a layer of HfO₂, less this stack's. The learned potential is poor for open 4f shells, so it melted Lu in place of Tm, and only the DFT relaxation tells the two apart. There Tm is trivalent, with its 4f electrons held in the core, so their levels are left out of the gap.", "check_against_measurements": "This method missed its check: for six elements, differences between mean shifts were 0.32 V off, where 0.25 was allowed and predicting no change gives 0.44. That supports a large change's direction, and not its size. The other quantities are unchecked. No measured shift was compared for Tm. Measured with Y alone, in other stacks: −0.14 V for 0.1 nm of its oxide, and −0.22 V for 0.7 nm (Zheng et al., IEEE Transactions on Electron Devices, 2022).", "limits": "There is no silicon channel, gate metal or fixed charge, and the layer was put at the interface by hand. The potentials have no explicit long-range electrostatics. PET-MAD's energies favour large dipoles more than r²SCAN's do, so it probably exaggerates differences between layers. The slab's free faces can set its gap. The melt's height is fixed by an assumed volume for each oxide, which the added thickness mostly repeats.", "note": "This is one small glass. Its step scatters from glass to glass by 0.6 to 1.2 V, depending on the layer, so only the mean of many is a prediction. A state's shares are as our DFT code divides it among the atoms, and another division would give other shares.", "caution": "Some of these results are doubtful; see the notes after them.", "zero_of_the_shifts": "The blank only adds HfO₂ to HfO₂, which should shift nothing, yet its vacuum step lies 0.26 ± 0.05 V from that of the stack with no layer, for an unknown cause. So the zero of these shifts is unsure by about that much, and those from the blank were mostly more negative than the measured ones.", "threshold_shift_of_all_cells_V": {"mean": -0.305, "standard_error": 0.077, "cells": 127, "mean_from_the_stack_with_no_layer": -0.043}, "r2SCAN": {"vacuum_step_hafnia_less_silica_eV": -2.185, "slab_gap_eV": 3.759, "highest_filled_state_shares": {"O": 0.95, "Si": 0.04, "Hf": 0.01, "Y": 0.0, "Tm": 0.01}, "lowest_empty_state_shares": {"O": 0.48, "Si": 0.0, "Hf": 0.49, "Y": 0.02, "Tm": 0.0}, "threshold_shift_V": 1.014, "largest_force_left_eV_per_angstrom": 0.111, "dopants": {"Tm": {"effective_coordination_number": 5.14, "oxygen_bond_angstrom": 2.213, "share_of_its_oxygens_on_Si": 0.5, "share_of_its_oxygens_on_Hf": 0.56}, "Y": {"effective_coordination_number": 4.9, "oxygen_bond_angstrom": 2.273, "share_of_its_oxygens_on_Si": 0.35, "share_of_its_oxygens_on_Hf": 0.8}}, "Si_O_Si_bridges": 38, "oxygens_on_one_Si": 20, "O_O_bonds": 0}, "structure_from_the_learned_potentials": {"cell_angstrom": [10.5, 10.5, 29.0], "elements": "O O O O O Si Si O O O O O O O Si O O Si O O O Si Si Si Si O O Si O O O Si O Si O O O O O O O Si O O O Si O Si O O Si Si O O Si O Si O O Si Si O O O Si O Si O O Si O Si Hf Hf Hf Hf Hf O O O O Hf O O Hf O Hf Hf Hf O O O O Hf O Hf O O O O O O O O O O O O O O O Hf Hf O Hf O Hf O O O Hf O Hf O O O O Hf O Hf O Hf Hf Hf O O O O O O O O O Hf O O O O O O Y O Tm Tm Tm O O Y O O Tm Y Y O", "tags": "11101111001111100001111010001011000001101101100001000001001011000110000121212121212221212211122211122221221121121221221211112211111121221221221111111111111111111111", "positions_angstrom": [[1.844, 8.541, 13.74], [3.882, 8.838, 12.403], [2.071, 4.838, 10.169], [6.349, 4.383, 5.806], [6.754, 8.906, 9.374], [7.486, 4.766, 15.197], [1.532, 5.199, 11.687], [4.508, 6.369, 20.019], [3.03, 7.819, 6.158], [0.044, 4.913, 8.536], [10.172, 0.267, 10.013], [7.482, 2.74, 12.511], [7.837, 9.641, 11.73], [6.476, 4.946, 11.481], [2.542, 7.919, 12.366], [4.617, 9.996, 6.327], [5.6, 1.878, 5.812], [1.66, 4.864, 8.593], [2.139, 3.711, 7.56], [8.296, 5.015, 13.79], [8.07, 6.956, 11.404], [6.273, 3.388, 11.635], [2.454, 8.994, 9.487], [7.954, 4.515, 6.07], [6.579, 6.393, 10.849], [3.749, 8.804, 8.507], [10.024, 2.492, 7.492], [2.183, 3.877, 5.94], [6.314, 2.727, 10.148], [4.959, 3.397, 7.886], [2.077, 8.062, 10.759], [2.649, 3.131, 18.801], [3.728, 3.622, 5.51], [8.817, 10.15, 6.206], [9.662, 0.844, 5.475], [1.021, 2.878, 5.344], [1.15, 9.013, 8.505], [2.912, 1.222, 12.468], [6.549, 6.309, 9.239], [2.187, 6.271, 7.998], [5.568, 7.401, 11.486], [2.744, 1.363, 10.854], [5.723, 0.973, 8.285], [9.463, 8.324, 9.722], [2.832, 10.397, 10.187], [6.803, 7.678, 8.357], [1.872, 5.429, 5.531], [10.202, 9.527, 8.989], [5.679, 7.827, 7.188], [1.367, 2.112, 10.451], [5.149, 3.364, 6.258], [10.038, 2.383, 5.864], [9.385, 9.998, 7.708], [8.171, 4.303, 7.686], [5.798, 0.552, 6.703], [3.884, 2.145, 9.991], [9.48, 3.697, 8.434], [8.848, 3.365, 5.324], [9.979, 1.533, 12.236], [4.233, 8.568, 6.993], [8.75, 8.444, 11.137], [9.412, 2.924, 9.9], [7.244, 10.468, 6.323], [8.555, 5.945, 5.554], [9.135, 7.288, 6.273], [1.436, 3.893, 12.645], [5.194, 2.313, 9.066], [8.223, 7.359, 7.632], [0.26, 7.228, 6.451], [1.817, 6.752, 6.486], [8.934, 8.699, 5.472], [10.303, 1.75, 10.65], [1.121, 1.233, 23.24], [8.64, 3.428, 17.959], [3.715, 2.983, 22.155], [0.247, 8.106, 15.483], [8.963, 6.483, 22.132], [1.358, 2.647, 19.6], [2.599, 4.732, 21.859], [4.766, 4.838, 17.658], [7.844, 4.734, 21.847], [5.38, 4.603, 19.575], [5.086, 2.987, 23.628], [7.528, 9.977, 23.665], [6.38, 1.232, 23.251], [9.158, 10.061, 19.991], [3.716, 6.485, 22.152], [4.801, 3.208, 16.392], [8.961, 9.983, 22.131], [2.272, 2.981, 23.676], [2.542, 6.272, 12.43], [9.925, 4.774, 17.965], [2.283, 4.71, 18.358], [6.38, 4.733, 23.248], [10.33, 2.983, 23.607], [1.125, 4.73, 23.242], [0.168, 10.166, 15.285], [5.546, 9.516, 15.544], [4.398, 1.702, 15.02], [5.125, 1.239, 21.67], [5.126, 8.233, 21.668], [7.529, 6.483, 23.663], [2.271, 6.483, 23.668], [5.01, 3.04, 12.607], [7.845, 8.232, 21.844], [10.372, 1.236, 21.65], [6.449, 8.955, 18.235], [3.92, 3.169, 19.854], [10.373, 8.237, 21.652], [7.043, 6.12, 15.912], [9.947, 8.415, 12.254], [6.382, 8.23, 23.247], [9.847, 8.317, 19.219], [7.528, 2.984, 23.665], [1.124, 8.234, 23.239], [1.197, 7.499, 19.216], [3.714, 9.986, 22.151], [5.084, 9.986, 23.623], [2.758, 10.178, 16.569], [2.27, 9.984, 23.672], [9.44, 6.574, 13.129], [9.169, 6.64, 20.0], [2.342, 8.806, 18.116], [8.519, 3.717, 15.909], [10.331, 6.484, 23.606], [5.085, 6.485, 23.628], [3.019, 2.292, 17.464], [5.145, 8.185, 19.463], [0.882, 10.17, 18.507], [3.109, 5.859, 16.926], [0.178, 6.354, 14.604], [6.337, 1.77, 13.886], [8.962, 2.984, 22.132], [1.075, 1.004, 16.42], [2.597, 1.235, 21.857], [10.373, 4.731, 21.654], [9.092, 2.74, 19.908], [2.6, 8.237, 21.858], [5.123, 4.738, 21.669], [3.803, 9.63, 19.429], [10.329, 9.989, 23.605], [7.844, 1.232, 21.853], [1.127, 2.285, 14.944], [10.353, 1.215, 19.544], [5.973, 1.993, 17.385], [10.025, 1.77, 17.569], [3.335, 4.542, 15.479], [7.137, 4.344, 18.912], [4.041, 7.58, 17.796], [8.799, 8.282, 14.554], [7.292, 8.209, 16.2], [5.63, 0.228, 12.951], [3.842, 10.092, 14.055], [9.245, 10.211, 13.402], [2.967, 3.026, 13.708], [8.199, 1.234, 14.457], [9.49, 8.182, 17.23], [4.969, 0.1, 17.258], [0.004, 5.725, 11.718], [6.175, 3.767, 15.004], [5.689, 9.412, 11.176], [9.659, 3.01, 13.844], [0.48, 5.308, 19.617], [1.804, 7.422, 16.625]]}, "structure_after_r2SCAN": {"cell_angstrom": [10.5, 10.5, 29.0], "elements": "O O O O O Si Si O O O O O O O Si O O Si O O O Si Si Si Si O O Si O O O Si O Si O O O O O O O Si O O O Si O Si O O Si Si O O Si O Si O O Si Si O O O Si O Si O O Si O Si Hf Hf Hf Hf Hf O O O O Hf O O Hf O Hf Hf Hf O O O O Hf O Hf O O O O O O O O O O O O O O O Hf Hf O Hf O Hf O O O Hf O Hf O O O O Hf O Hf O Hf Hf Hf O O O O O O O O O Hf O O O O O O Y O Tm Tm Tm O O Y O O Tm Y Y O", "tags": "11101111001111100001111010001011000001101101100001000001001011000110000121212121212221212211122211122221221121121221221211112211111121221221221111111111111111111111", "positions_angstrom": [[1.519, 8.226, 13.521], [3.834, 8.794, 12.641], [2.156, 4.768, 10.135], [6.349, 4.383, 5.806], [6.796, 8.889, 9.405], [7.78, 4.801, 14.988], [1.662, 5.168, 11.642], [4.913, 6.344, 19.858], [3.03, 7.819, 6.158], [0.044, 4.913, 8.536], [10.176, 0.258, 10.029], [7.605, 2.742, 12.311], [7.788, 9.719, 11.689], [6.422, 5.011, 11.505], [2.58, 7.82, 12.333], [4.617, 9.996, 6.327], [5.6, 1.878, 5.812], [1.66, 4.864, 8.593], [2.139, 3.711, 7.56], [8.485, 5.001, 13.537], [7.996, 7.011, 11.405], [6.354, 3.433, 11.547], [2.463, 8.973, 9.481], [7.954, 4.515, 6.07], [6.518, 6.439, 10.836], [3.749, 8.804, 8.507], [10.024, 2.492, 7.492], [2.183, 3.877, 5.94], [6.38, 2.831, 10.044], [4.959, 3.397, 7.886], [2.175, 7.99, 10.73], [3.1, 3.078, 18.672], [3.728, 3.622, 5.51], [8.817, 10.15, 6.206], [9.662, 0.844, 5.475], [1.021, 2.878, 5.344], [1.15, 9.013, 8.505], [2.981, 1.249, 12.449], [6.529, 6.313, 9.229], [2.187, 6.271, 7.998], [5.454, 7.461, 11.376], [2.802, 1.333, 10.846], [5.723, 0.973, 8.285], [9.415, 8.32, 9.65], [2.909, 10.329, 10.251], [6.803, 7.678, 8.357], [1.872, 5.429, 5.531], [10.202, 9.527, 8.989], [5.679, 7.827, 7.188], [1.443, 2.061, 10.352], [5.149, 3.364, 6.258], [10.038, 2.383, 5.864], [9.385, 9.998, 7.708], [8.171, 4.303, 7.686], [5.798, 0.552, 6.703], [3.973, 2.083, 10.013], [9.48, 3.697, 8.434], [8.848, 3.365, 5.324], [10.143, 1.588, 12.211], [4.233, 8.568, 6.993], [8.622, 8.512, 11.024], [9.461, 2.928, 9.9], [7.244, 10.468, 6.323], [8.555, 5.945, 5.554], [9.135, 7.288, 6.273], [1.534, 3.877, 12.629], [5.232, 2.327, 9.048], [8.223, 7.359, 7.632], [0.26, 7.228, 6.451], [1.817, 6.752, 6.486], [8.934, 8.699, 5.472], [10.372, 1.757, 10.61], [1.602, 1.209, 23.064], [8.988, 3.411, 17.76], [4.196, 2.959, 21.979], [0.499, 7.922, 15.316], [9.444, 6.459, 21.955], [1.792, 2.567, 19.42], [3.08, 4.708, 21.683], [5.171, 4.884, 17.51], [8.325, 4.71, 21.671], [5.817, 4.599, 19.398], [5.567, 2.963, 23.452], [8.009, 9.953, 23.489], [6.861, 1.207, 23.075], [9.606, 10.033, 19.834], [4.197, 6.461, 21.976], [5.191, 3.248, 16.259], [9.442, 9.959, 21.954], [2.753, 2.956, 23.5], [2.742, 6.175, 12.364], [10.36, 4.682, 17.742], [2.711, 4.648, 18.229], [6.861, 4.709, 23.072], [10.811, 2.958, 23.43], [1.606, 4.706, 23.066], [0.438, 10.097, 15.172], [5.897, 9.612, 15.558], [4.719, 1.743, 14.956], [5.606, 1.215, 21.493], [5.607, 8.209, 21.492], [8.01, 6.459, 23.486], [2.752, 6.459, 23.492], [5.12, 3.033, 12.525], [8.326, 8.208, 21.668], [10.853, 1.212, 21.474], [6.835, 9.013, 18.161], [4.362, 3.154, 19.728], [10.854, 8.213, 21.476], [7.33, 6.149, 15.715], [9.894, 8.477, 12.053], [6.863, 8.206, 23.07], [10.277, 8.284, 19.055], [8.009, 2.96, 23.488], [1.605, 8.21, 23.063], [1.621, 7.468, 18.951], [4.194, 9.962, 21.975], [5.565, 9.962, 23.447], [3.136, 10.189, 16.344], [2.751, 9.96, 23.496], [9.567, 6.654, 12.985], [9.624, 6.606, 19.836], [2.748, 8.808, 17.856], [8.841, 3.798, 15.734], [10.812, 6.46, 23.43], [5.566, 6.46, 23.452], [3.56, 2.232, 17.38], [5.509, 8.18, 19.29], [1.287, 10.176, 18.283], [3.481, 5.845, 16.808], [0.149, 6.149, 14.591], [6.622, 1.783, 13.747], [9.443, 2.96, 21.956], [1.326, 0.9, 16.268], [3.078, 1.211, 21.68], [10.854, 4.707, 21.478], [9.522, 2.759, 19.745], [3.081, 8.213, 21.682], [5.604, 4.714, 21.493], [4.184, 9.643, 19.234], [10.81, 9.965, 23.429], [8.325, 1.208, 21.677], [1.41, 2.297, 14.904], [10.736, 1.203, 19.361], [6.444, 2.134, 17.311], [10.289, 1.705, 17.413], [3.682, 4.536, 15.377], [7.59, 4.453, 18.758], [4.435, 7.575, 17.624], [9.055, 8.282, 14.449], [7.618, 8.226, 16.114], [5.747, 0.245, 12.903], [4.205, 10.136, 14.198], [9.498, 10.218, 13.306], [3.213, 3.049, 13.631], [8.409, 1.22, 14.363], [9.788, 8.141, 17.13], [5.394, 0.247, 17.28], [0.175, 5.782, 11.639], [6.502, 3.765, 14.829], [5.61, 9.483, 11.124], [10.074, 3.158, 13.769], [0.87, 5.236, 19.404], [2.206, 7.412, 16.371]]}, "notes_on_the_results": {"known_limit": "Where our DFT code holds a lanthanide's 4f shell in the core, it uses pslibrary's PAW files with an added f projector. That projector was set by agreement with VASP, so a repeat in VASP isn't wholly independent. "}, "run_times": ["melt and quench of 2 cells with the learned potential PET-MAD, 64 runs (164 atoms): 2,358 to 5,002 s each on 4 vCPUs (AMD EPYC, Intel Xeon).", "r²SCAN relaxation in our DFT code, 128 runs (164 atoms): 153 to 1,364 s each on 16 vCPUs (AMD EPYC, Intel Xeon).", "HSE06 single point in our DFT code, 4 runs (164 atoms): 832 to 1,126 s each on 16 vCPUs (AMD EPYC, Intel Xeon)."]}